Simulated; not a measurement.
{"formula": "Rb2CuCl5", "space_group": "I4mm", "property": "spin–orbit splittings at the band edges", "method": {"name": "r²SCAN with spin–orbit coupling", "program": "dft", "known_error": "In our tests on 11 semiconductors with no atom heavier than tellurium, r²SCAN's split-off energies were typically 5% under the measured ones (in Carrier and Wei, arXiv:cond-mat/0403409), while its gaps are usually too narrow, and its spin splittings have had only one test against measurement (Sakano et al., arXiv:1205.3005)."}, "notes": ["The bands, and so the gap, were made self-consistent with spin–orbit coupling, with no atom moved.", "Coordinates of k are in the reciprocal axes of the conventional cell."], "caution": "Some of these results are doubtful; see the notes after them.", "values": {"r²SCAN_gap_without_the_coupling_eV": 0.44, "r²SCAN_gap_with_the_coupling_eV": 0.44, "valence_top_at": "near k = (0.04, 0, 0)", "conduction_bottom_at": "near k = (0.5, 0.48, 0.48)", "valence_spin_splitting_meV": 4, "valence_spin_splitting_coefficient_α_eV_Å": 0.05, "conduction_spin_splitting_meV": 2}, "structure": {"cell": {"a": 6.986, "c": 9.195}, "sites": [["Rb", "4b", 0, 0.5, 0], ["Cu", "2a", 0, 0, 0.2236], ["Cl", "2a", 0, 0, 0.9499], ["Cl", "8c", 0.2226, 0.2226, 0.2537]], "relaxed_in": "r²SCAN+rVV10", "starting_structure": "a calculated one from the Alexandria database"}, "ground_state": {"method": "r²SCAN+rVV10", "program": "dft", "energy_above_hull_meV_per_atom": 33, "magnetic_order": "none"}, "notes_on_the_results": {"notes": ["r²SCAN's gap with the coupling, 0.44 eV, is well under HSE06's with spin–orbit coupling, 1.11, which can make the spin splittings many times too large.", "Without the coupling, neither edge is a threefold level that lies clear of the other bands, so no split-off energy is given.", "Spins at the valence edge: the band's two branches lie 4.0 meV apart. The edge lies 0.037 Å⁻¹ from Γ, where time reversal makes them meet, and 1.1 meV higher than the band there. Near Γ they part by 2αk, with a linear coefficient α of 0.05 eV Å across [0 0 1] and next to nothing along it. The spins circle round the point at right angles to k, in Rashba's pattern. Their component along any one axis makes up at most 50% of their squared length, with each direction of k weighted by its splitting squared. Rashba's pattern makes up 100% of the spins' squared length, with the same weights.", "Spins at the conduction edge: the band's two branches lie 1.6 meV apart. The edge is a valley away from the k-points at which time reversal makes them meet, so it has no linear coefficient.", "The remaining notes are on the crystal's structure and ground state.", "In r²SCAN+rVV10, a gap as narrow as this crystal's is often half the real one, or less."]}, "run_times": {"this_property": ["r²SCAN single point, 2 runs (8 atoms): 8 s (75 k-points) and 14 s (192 k-points) on 4 vCPUs.", "r²SCAN single point with band energies, 2 runs (8 atoms, 5×5×5 k-mesh): 8 s (bands at 6 k-points) and 24 s (bands at 60 k-points) on 4 vCPUs.", "r²SCAN+SOC single point with band energies (8 atoms, 75 k-points, with a search for the band edges over many further k-points): 18 s on 16 vCPUs (AMD EPYC).", "Together these used 8.4 vCPU-minutes."]}}